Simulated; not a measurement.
{"material": "AlN with O on 6.25% of the anion sites and compensating vacancies on 2.08% of the cation sites, stress-free", "series": ["Wurtzites with 3 O on anion sites and 1 cation vacancy, in a cell of 48 formula units, stress-free: the host changes", "AlN with 3n O on anion sites and n cation vacancies, in a cell of 48 formula units, stress-free: the number n changes"], "method": "Plane-wave PAW DFT in our DFT code, with static nuclei, in a neutral periodic cell of 48 formula units, Al47N45O3. Structures were searched with the learned potential PET-MAD, which also proposed the steps, and relaxed on r²SCAN+rVV10's forces at the k-point (¼, ¼, ¼). Values in r²SCAN, PBEsol and LDA are each relaxed again in that functional, on its own lattice, and HSE06's are single points on the r²SCAN+rVV10 structures. Energies, gaps and charges are taken on four k-points that include Γ, after a search for lower electronic states, which also tries spin in the main method, and in the others if the gap is narrow. A gap is between the last filled and the first empty level there, a defect's included. The smooth cutoff is centred at 570 eV, or 510 eV in HSE06. The cell's size and c/a are free, and it keeps its hexagonal shape. Coordinations are Hoppe's effective ones, with their weighted bond lengths. The dopants' and vacancies' sites aren't searched again in the reversed state, so it can differ in energy. Uniform reversal is a climbing elastic band on which the columns of atoms along c are held in step. The atoms are otherwise free. A barrier is its top over the starting state. That top wasn't tested for a second unstable direction, so a lower way may lie beside it. The polarisation is half the charge that a reversal moves along c, by Berry phases. Those phases, and the images' and the reversed state's energies, are at (¼, ¼, ¼). The steepest slope is the field along c at which the band's own path would run downhill throughout. Nothing is relaxed in a field, so it only estimates the intrinsic coercive field. Real films switch by nuclei and moving walls, at lower fields. The free path holds no atoms, and its barrier depends on the cell's size. It was searched with PET-MAD, on which its way between the saddles rests. The other methods have only the saddle that is highest in the main one.", "known_errors": ["The checks against measurements give mean differences, for r²SCAN+rVV10 unless another method is named. Our marks were set beforehand. A value's is in brackets, and changes between compositions or stresses have to be within 50% of their size, with 80% going the right way.", "The polarisation, against the remanent one of AlScN, AlBN, AlYN, AlGdN, GaScN and ZnMgO films: 7% off on 15 values (mark 10%); the changes are 37% off; 6 of 6 go the right way. This met our marks.", "The steepest slope of a uniform reversal's energy against its polarisation, in stress-free cells, against alloy films' coercive fields: 4.0 times as large on 9 values (mark 50%). This missed our marks. In clamped AlScN it's 6 times. Films switch by nuclei and moving walls.", "That slope's relative changes, against those of coercive fields: the changes are 39% off; 12 of 14 go the right way. This met our marks.", "Barriers have no measured values. Other dopants weren't checked, nor the effects of vacancies.", "VASP's r²SCAN+rVV10 differs by 1% on 6 barriers (of 228 meV per formula unit on average).", "In undoped crystals, on 24 barriers (of 409 meV per formula unit on average), the differences from the RPA are 3% for r²SCAN+rVV10, 4% for r²SCAN, 8% for PBEsol, 4% for LDA and 2% for HSE06.", "The free path is searched twice, the second time harder, and the lower sound one is kept. ", "Our DFT code warns that the Berry phases' mesh is coarse, but 2×2×4 k-points changed 7 polarisations by 0.2% at most.", "Another quasi-random arrangement of the dopants changed 12 uniform barriers by 4% on average, and 19 meV per formula unit at most."], "starting_state": {"r²SCAN+rVV10": {"a_A": 3.104, "c_A": 4.962, "c_over_a": 1.599, "mean_u": 0.3824, "least_and_most_buckling_of_a_column_A": [0.43, 0.61], "volume_per_cation_site_A3": 20.7, "by_element": {"Al": {"coordination": 4.0, "bond_A": 1.882, "bader_charge_e": 2.5}, "N": {"coordination": 4.0, "bond_A": 1.886, "bader_charge_e": -2.5}, "O": {"coordination": 3.0, "bond_A": 1.818, "bader_charge_e": -1.75}}}, "gap_eV": {"r²SCAN+rVV10": 3.89, "HSE06": 4.64}}, "uniform_reversal": {"by the layered hexagonal structure": {"motion": "Each buckled layer flattens, and buckles the other way.", "barrier_meV_per_formula_unit": {"r²SCAN+rVV10": 207.3, "r²SCAN": 215.9, "PBEsol": 176.5, "LDA": 175.4, "HSE06": 205.2}, "polarisation_uC_per_cm2": {"r²SCAN+rVV10": 130.8, "r²SCAN": 130.6, "PBEsol": 129.5, "LDA": 131.7}, "steepest_slope_as_a_field_there_and_back_MV_per_cm": {"r²SCAN+rVV10": [30.4, 30.4], "r²SCAN": [31.0, 31.1], "PBEsol": [26.5, 26.5], "LDA": [26.8, 26.8]}, "reversed_state's_energy_meV_per_formula_unit": {"r²SCAN+rVV10": 0.0, "r²SCAN": 0.0, "PBEsol": 0.0, "LDA": 0.0}, "r²SCAN+rVV10": {"anions'_mean_travel_against_the_cations_A": 1.168, "effective_charge_of_an_anion_over_that_travel_e": -2.89, "images": {"charge_switched_uC_per_cm2": [0.0, 8.4, 19.8, 37.2, 61.9, 93.7, 130.5, 167.8, 200.1, 225.0, 242.2, 253.3, 261.7], "energy_meV_per_formula_unit": [0.0, 17.5, 61.1, 124.9, 184.3, 207.5, 198.6, 207.5, 183.7, 123.2, 60.0, 17.6, 0.0], "largest_force_left_eV_per_A": 0.08}}, "top": {"r²SCAN+rVV10": {"a_A": 3.26, "c_A": 4.249, "c_over_a": 1.304, "mean_u": 0.531, "least_and_most_buckling_of_a_column_A": [-0.14, -0.1], "volume_per_cation_site_A3": 19.55, "by_element": {"Al": {"coordination": 4.3, "bond_A": 1.918, "bader_charge_e": 2.53}, "N": {"coordination": 4.3, "bond_A": 1.922, "bader_charge_e": -2.52}, "O": {"coordination": 3.0, "bond_A": 1.851, "bader_charge_e": -1.76}}}, "gap_eV": {"r²SCAN+rVV10": 3.95, "HSE06": 4.69}}}}, "lowest_free_path_found": {"search": "PET-MAD relaxed 10 paths, towards 1 reversed state. The one that was kept, by its r²SCAN+rVV10 top, began as the route by the layered hexagonal structure, taken by single columns. It has 23 high summits in PET-MAD, of which r²SCAN+rVV10 refined 1.", "barrier_meV_per_formula_unit": {"r²SCAN+rVV10": 83.3, "r²SCAN": 80.0, "PBEsol": 80.8, "LDA": 84.0, "HSE06": 80.1}, "r²SCAN+rVV10": {"barrier_eV_per_cell": 4.0, "barrier_over_the_lowest_uniform_one": 0.4, "columns_at_the_top": {"under a fifth of the way": 5, "on their way": 2, "over four fifths of the way": 17}}, "top": {"r²SCAN+rVV10": {"a_A": 3.115, "c_A": 5.019, "c_over_a": 1.611, "mean_u": 0.5613, "least_and_most_buckling_of_a_column_A": [-0.64, 0.63], "volume_per_cation_site_A3": 21.09, "by_element": {"Al": {"coordination": 3.9, "bond_A": 1.878, "bader_charge_e": 2.5}, "N": {"coordination": 3.9, "bond_A": 1.881, "bader_charge_e": -2.5}, "O": {"coordination": 3.0, "bond_A": 1.821, "bader_charge_e": -1.75}}}, "gap_eV": {"r²SCAN+rVV10": 4.08, "HSE06": 4.83}}}, "changes": {"from": "AlN, stress-free", "the barrier to uniform reversal by the layered hexagonal structure, in meV per formula unit": {"r²SCAN+rVV10": -18.9, "r²SCAN": -18.9, "PBEsol": -18.0, "LDA": -18.7, "HSE06": -18.4, "methods_agree_on_the_sign": "yes"}, "the barrier on the lowest free path found, in meV per formula unit": {"r²SCAN+rVV10": -11.7, "r²SCAN": -11.4, "PBEsol": -11.7, "LDA": -12.0, "HSE06": -11.9, "methods_agree_on_the_sign": "yes"}, "the polarisation that reverses by the layered hexagonal structure, in μC/cm²": {"r²SCAN+rVV10": -4.2, "r²SCAN": -4.1, "PBEsol": -4.3, "LDA": -4.3, "methods_agree_on_the_sign": "yes"}}, "r²SCAN+rVV10_structure_at_the_top_by_the_layered_hexagonal_structure": {"cell_A": [[9.779, 0.0, 0.0], [0.0, 11.292, 0.0], [0.0, 0.0, 8.498]], "fractional_positions": {"Al": "0.0000 0.0006 0.9614; 0.1658 0.2503 0.9626; 0.0000 0.1660 0.2145; 0.1667 0.4170 0.2136; 0.0000 0.9992 0.4634; 0.1678 0.2492 0.4623; 0.0000 0.1672 0.7104; 0.1657 0.4169 0.7113; 0.0000 0.5006 0.9636; 0.1663 0.7499 0.9612; 0.0000 0.6678 0.2144; 0.1673 0.9170 0.2096; 0.0000 0.5006 0.4615; 0.1688 0.7511 0.4641; 0.0000 0.6673 0.7108; 0.1649 0.9173 0.7149; 0.3371 0.9981 0.9623; 0.5000 0.2502 0.9612; 0.3331 0.1659 0.2090; 0.5000 0.4162 0.2142; 0.3377 0.9978 0.4618; 0.5000 0.2476 0.4640; 0.3313 0.1684 0.7156; 0.5000 0.4156 0.7109; 0.3334 0.4992 0.9623; 0.5000 0.7537 0.9620; 0.3342 0.6668 0.2090; 0.5000 0.9166 0.2130; 0.3340 0.5010 0.4627; 0.5000 0.7543 0.4621; 0.3325 0.6640 0.7156; 0.6629 0.9981 0.9623; 0.8342 0.2503 0.9626; 0.6669 0.1659 0.2090; 0.8333 0.4170 0.2136; 0.6623 0.9978 0.4617; 0.8322 0.2492 0.4623; 0.6687 0.1684 0.7156; 0.8342 0.4169 0.7113; 0.6665 0.4992 0.9623; 0.8337 0.7499 0.9612; 0.6658 0.6668 0.2090; 0.8327 0.9170 0.2095; 0.6660 0.5010 0.4627; 0.8312 0.7511 0.4641; 0.6674 0.6640 0.7156; 0.8351 0.9173 0.7150", "N": "0.0000 0.9983 0.2281; 0.1677 0.2498 0.2280; 0.0000 0.1666 0.4759; 0.1669 0.4168 0.4769; 0.0000 0.0013 0.7279; 0.1648 0.2513 0.7280; 0.0000 0.1666 0.9801; 0.1664 0.4169 0.9792; 0.0000 0.5007 0.2283; 0.1681 0.7506 0.2285; 0.0000 0.6680 0.4771; 0.1689 0.9177 0.4824; 0.0000 0.5011 0.7279; 0.1671 0.7503 0.7277; 0.0000 0.6672 0.9791; 0.1672 0.9165 0.9737; 0.3306 0.0014 0.2231; 0.5000 0.2486 0.2284; 0.3335 0.1643 0.4829; 0.5000 0.4156 0.4767; 0.5000 0.2491 0.7278; 0.3335 0.1665 0.9732; 0.5000 0.4163 0.9793; 0.3333 0.5009 0.2281; 0.5000 0.7472 0.2231; 0.3356 0.6678 0.4830; 0.5000 0.9166 0.4634; 0.3330 0.4976 0.7280; 0.3333 0.6669 0.9731; 0.5000 0.9166 0.9858; 0.6694 0.0014 0.2230; 0.8323 0.2498 0.2280; 0.6665 0.1643 0.4829; 0.8331 0.4168 0.4769; 0.8352 0.2513 0.7280; 0.6665 0.1665 0.9732; 0.8336 0.4169 0.9792; 0.6667 0.5009 0.2281; 0.8319 0.7505 0.2285; 0.6644 0.6678 0.4830; 0.8311 0.9178 0.4824; 0.6670 0.4976 0.7280; 0.8329 0.7503 0.7277; 0.6667 0.6669 0.9731; 0.8328 0.9164 0.9737", "O": "0.3150 0.0094 0.7336; 0.5000 0.7308 0.7337; 0.6850 0.0094 0.7337"}}, "run_times": ["one route's r²SCAN+rVV10 relaxations and elastic bands in our DFT code, with starts and steps from PET-MAD (95 atoms): 565 s on 8 vCPUs (AMD EPYC).", "a search for paths with PET-MAD, and its r²SCAN+rVV10 saddles in our DFT code, 2 runs (95 atoms): 3,117 to 6,484 s each on 16 vCPUs (AMD EPYC).", "r²SCAN+rVV10 single points in our DFT code, with a search for lower electronic states and Bader charges (95 atoms): 209 s on 16 vCPUs (AMD EPYC).", "the phases, bands and saddle relaxed again in r²SCAN, in our DFT code, with steps from PET-MAD (95 atoms): 307 s on 8 vCPUs (AMD EPYC).", "r²SCAN single points in our DFT code, with a search for lower electronic states (95 atoms): 69 s on 16 vCPUs (AMD EPYC).", "the phases, bands and saddle relaxed again in PBEsol, in our DFT code, with steps from PET-MAD (95 atoms): 313 s on 8 vCPUs (AMD EPYC).", "PBEsol single points in our DFT code, with a search for lower electronic states (95 atoms): 36 s on 16 vCPUs (AMD EPYC).", "the phases, bands and saddle relaxed again in LDA, in our DFT code, with steps from PET-MAD (95 atoms): 262 s on 8 vCPUs (AMD EPYC).", "LDA single points in our DFT code, with a search for lower electronic states (95 atoms): 33 s on 16 vCPUs (AMD EPYC).", "HSE06 single points in our DFT code, with a search for lower electronic states (95 atoms): 26 s on one H200.", "r²SCAN+rVV10 single points in our DFT code, with a search for lower electronic states and Berry phases (95 atoms): 139 s on 16 vCPUs (Intel Xeon).", "r²SCAN single points in our DFT code, with a search for lower electronic states and Berry phases (95 atoms): 146 s on 16 vCPUs (Intel Xeon).", "PBEsol single points in our DFT code, with a search for lower electronic states and Berry phases (95 atoms): 63 s on 16 vCPUs (AMD EPYC).", "LDA single points in our DFT code, with a search for lower electronic states and Berry phases (95 atoms): 63 s on 16 vCPUs (AMD EPYC)."]}